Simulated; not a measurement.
{"series": "Ions by the loss of allyl from Ga(allyl)ₙ, in the gas", "what_changes": "the number of allyl ligands, n", "about": "These values are gathered from the members' own records, and the series may have further members that aren't given here. A pair of members is compared in the methods that have both. The methods disagree on it if two put it in opposite orders, each by more than any stated margin, and it's otherwise too close to tell if one is within that margin. Signs are counted likewise. A percentage is null where the mean size is within the margin. Agreement between methods doesn't show that they're right.", "quantities": [{"quantity": "the threshold at 0 K of dissociative attachment, with the electron on what is lost, in eV", "methods_and_checks": ["A threshold is the least energy that an electron has to bring for the parts at rest, with no barrier or resonance calculated, and a negative one means that the step gives out energy. Single points in PySCF, in a triple-zeta basis with diffuse functions (quadruple zeta for CCSD(T)), on ωB97X-D3(BJ) structures, with a shared spin–orbit shift and, unless the value is vertical, zero-point energy. A member may never have been made. Each ion has the lowest form that any start reached. Other isomers weren't searched for, and may lie lower. Thresholds of attachment aren't checked against measurements."], "members": [{"member": "e⁻ + Ga(allyl) → Ga + allyl⁻", "ωB97M-V": 1.76, "PBE0-D3(BJ)": 1.83, "r²SCAN-D4": 1.85, "B2GP-PLYP-D3(BJ)": 1.86, "CCSD(T)": 1.8}, {"member": "e⁻ + Ga(allyl)2 → Ga(allyl) + allyl⁻", "ωB97M-V": 0.07, "PBE0-D3(BJ)": 0.19, "r²SCAN-D4": 0.18, "B2GP-PLYP-D3(BJ)": 0.17, "CCSD(T)": 0.17}, {"member": "e⁻ + Ga(allyl)3 → Ga(allyl)2 + allyl⁻", "ωB97M-V": 1.96, "PBE0-D3(BJ)": 1.89, "r²SCAN-D4": 1.78, "B2GP-PLYP-D3(BJ)": 2.01}], "agreement": {"margin": 0.05, "all methods": {"on_each_member's_sign": {"agree": 3, "disagree": 0}, "on_each_pair's_order": {"agree": 2, "disagree": 1}}, "PBE0-D3(BJ) against ωB97M-V": {"on_each_member's_sign": {"agree": 3, "disagree": 0}, "on_each_pair's_order": {"agree": 3, "disagree": 0}, "mean_difference": 0.04, "mean_absolute_difference_as_percent_of_the_mean_size": 6.9, "mean_absolute_difference_in_changes_between_members_as_percent_of_their_mean_size": 10.1}, "r²SCAN-D4 against ωB97M-V": {"on_each_member's_sign": {"agree": 3, "disagree": 0}, "on_each_pair's_order": {"agree": 2, "disagree": 1}, "mean_difference": 0.00667, "mean_absolute_difference_as_percent_of_the_mean_size": 10.0, "mean_absolute_difference_in_changes_between_members_as_percent_of_their_mean_size": 15.3}, "B2GP-PLYP-D3(BJ) against ωB97M-V": {"on_each_member's_sign": {"agree": 3, "disagree": 0}, "on_each_pair's_order": {"agree": 3, "disagree": 0}, "mean_difference": 0.0833, "mean_absolute_difference_as_percent_of_the_mean_size": 6.6, "mean_absolute_difference_in_changes_between_members_as_percent_of_their_mean_size": 2.6}, "CCSD(T) against ωB97M-V": {"on_each_member's_sign": {"agree": 2, "disagree": 0}, "on_each_pair's_order": {"agree": 1, "disagree": 0}, "mean_difference": 0.07, "mean_absolute_difference_as_percent_of_the_mean_size": 7.7, "mean_absolute_difference_in_changes_between_members_as_percent_of_their_mean_size": 3.6}}}, {"quantity": "the threshold at 0 K of dissociative ionisation, in eV", "methods_and_checks": ["A threshold is the least energy that an electron has to bring for the parts at rest, with no barrier or resonance calculated, and a negative one means that the step gives out energy. Single points in PySCF, in a triple-zeta basis with diffuse functions (quadruple zeta for CCSD(T)), on ωB97X-D3(BJ) structures, with a shared spin–orbit shift and, unless the value is vertical, zero-point energy. A member may never have been made. Each ion has the lowest form that any start reached. Other isomers weren't searched for, and may lie lower. The check that follows covers only the members that are marked as within it. On 16 measured thresholds of dissociative ionisation (of halomethanes, three hydrides and three carbonyls), ωB97M-V is off by a mean of 0.25 eV (2.1%), which passes the limit of 3% that was set beforehand, as do its trends."], "members": [{"member": "e⁻ + Ga(allyl) → Ga⁺ + allyl + 2 e⁻", "ωB97M-V": 8.16, "PBE0-D3(BJ)": 8.27, "r²SCAN-D4": 8.35, "B2GP-PLYP-D3(BJ)": 8.27, "CCSD(T)": 8.25}, {"member": "e⁻ + Ga(allyl)2 → Ga(allyl)⁺ + allyl + 2 e⁻", "ωB97M-V": 7.8, "PBE0-D3(BJ)": 7.82, "r²SCAN-D4": 7.81, "B2GP-PLYP-D3(BJ)": 7.89, "CCSD(T)": 7.99}, {"member": "e⁻ + Ga(allyl)3 → Ga(allyl)2⁺ + allyl + 2 e⁻", "ωB97M-V": 8.35, "PBE0-D3(BJ)": 8.26, "r²SCAN-D4": 8.15, "B2GP-PLYP-D3(BJ)": 8.39}], "agreement": {"margin": 0.05, "all methods": {"on_each_member's_sign": {"agree": 3, "disagree": 0}, "on_each_pair's_order": {"agree": 2, "disagree": 1}}, "PBE0-D3(BJ) against ωB97M-V": {"on_each_member's_sign": {"agree": 3, "disagree": 0}, "on_each_pair's_order": {"agree": 2, "disagree": 0, "too_close_to_tell": 1}, "mean_difference": 0.0133, "mean_absolute_difference_as_percent_of_the_mean_size": 0.9, "mean_absolute_difference_in_changes_between_members_as_percent_of_their_mean_size": 36.4}, "r²SCAN-D4 against ωB97M-V": {"on_each_member's_sign": {"agree": 3, "disagree": 0}, "on_each_pair's_order": {"agree": 2, "disagree": 1}, "mean_difference": 0.0, "mean_absolute_difference_as_percent_of_the_mean_size": 1.6, "mean_absolute_difference_in_changes_between_members_as_percent_of_their_mean_size": 70.9}, "B2GP-PLYP-D3(BJ) against ωB97M-V": {"on_each_member's_sign": {"agree": 3, "disagree": 0}, "on_each_pair's_order": {"agree": 3, "disagree": 0}, "mean_difference": 0.08, "mean_absolute_difference_as_percent_of_the_mean_size": 1.0, "mean_absolute_difference_in_changes_between_members_as_percent_of_their_mean_size": 12.7}, "CCSD(T) against ωB97M-V": {"on_each_member's_sign": {"agree": 2, "disagree": 0}, "on_each_pair's_order": {"agree": 1, "disagree": 0}, "mean_difference": 0.14, "mean_absolute_difference_as_percent_of_the_mean_size": 1.8, "mean_absolute_difference_in_changes_between_members_as_percent_of_their_mean_size": 27.8}}}, {"quantity": "the threshold at 0 K of dissociative attachment, with the electron on what remains, in eV", "methods_and_checks": ["A threshold is the least energy that an electron has to bring for the parts at rest, with no barrier or resonance calculated, and a negative one means that the step gives out energy. Single points in PySCF, in a triple-zeta basis with diffuse functions (quadruple zeta for CCSD(T)), on ωB97X-D3(BJ) structures, with a shared spin–orbit shift and, unless the value is vertical, zero-point energy. A member may never have been made. Each ion has the lowest form that any start reached. Other isomers weren't searched for, and may lie lower. Thresholds of attachment aren't checked against measurements."], "members": [{"member": "e⁻ + Ga(allyl) → Ga⁻ + allyl", "note": "One determinant may give only part of the spin–orbit lowering of the free Ga⁻, so thresholds that produce it may be too high.", "ωB97M-V": 2.07, "PBE0-D3(BJ)": 1.9, "r²SCAN-D4": 1.76, "B2GP-PLYP-D3(BJ)": 2.15, "CCSD(T)": 2.02}, {"member": "e⁻ + Ga(allyl)2 → Ga(allyl)⁻ (rearranged) + allyl", "note": "Ga(allyl)⁻ has 1 stretched or broken Ga–C bond (3.02 Å). So this value isn't comparable with an intact ion's.", "ωB97M-V": 0.61, "PBE0-D3(BJ)": 0.52, "r²SCAN-D4": 0.39, "B2GP-PLYP-D3(BJ)": 0.65, "CCSD(T)": 0.63}, {"member": "e⁻ + Ga(allyl)3 → Ga(allyl)2⁻ + allyl", "ωB97M-V": 0.84, "PBE0-D3(BJ)": 0.75, "r²SCAN-D4": 0.54, "B2GP-PLYP-D3(BJ)": 0.89}], "agreement": {"margin": 0.05, "all methods": {"on_each_member's_sign": {"agree": 3, "disagree": 0}, "on_each_pair's_order": {"agree": 3, "disagree": 0}}, "PBE0-D3(BJ) against ωB97M-V": {"on_each_member's_sign": {"agree": 3, "disagree": 0}, "on_each_pair's_order": {"agree": 3, "disagree": 0}, "mean_difference": -0.117, "mean_absolute_difference_as_percent_of_the_mean_size": 9.9, "mean_absolute_difference_in_changes_between_members_as_percent_of_their_mean_size": 5.5}, "r²SCAN-D4 against ωB97M-V": {"on_each_member's_sign": {"agree": 3, "disagree": 0}, "on_each_pair's_order": {"agree": 3, "disagree": 0}, "mean_difference": -0.277, "mean_absolute_difference_as_percent_of_the_mean_size": 23.6, "mean_absolute_difference_in_changes_between_members_as_percent_of_their_mean_size": 6.2}, "B2GP-PLYP-D3(BJ) against ωB97M-V": {"on_each_member's_sign": {"agree": 3, "disagree": 0}, "on_each_pair's_order": {"agree": 3, "disagree": 0}, "mean_difference": 0.0567, "mean_absolute_difference_as_percent_of_the_mean_size": 4.8, "mean_absolute_difference_in_changes_between_members_as_percent_of_their_mean_size": 2.7}, "CCSD(T) against ωB97M-V": {"on_each_member's_sign": {"agree": 2, "disagree": 0}, "on_each_pair's_order": {"agree": 1, "disagree": 0}, "mean_difference": -0.015, "mean_absolute_difference_as_percent_of_the_mean_size": 2.6, "mean_absolute_difference_in_changes_between_members_as_percent_of_their_mean_size": 4.8}}}]}